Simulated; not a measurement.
{"material": "amorphous Ta₇₄La₁₉Si₇ oxide", "nominal_atomic_percent": {"La": 5.8, "O": 69.47, "Si": 2.14, "Ta": 22.6}, "how_its_cells_were_made": "The learned potential PET-MAD-S 1.6 cooled 6 melts of about 99 atoms (starting temperature 3900 to 4500 K) at 85 to 99 K/ps, with its pressure corrected to DFT's, to 45% of their starting temperature, and then to 300 K in a few ps. VASP, in r²SCAN+rVV10 without spin, then relaxed each glass's atoms and volume at 0 K. Springs kept the hot anions from pairing. So fast a quench leaves more disorder than a real glass has, and the composition may really crystallise or unmix.", "cell": "Number 1 of 6. One cell's values scatter about the glass's.", "atoms_in_the_cell": {"La": 6, "O": 68, "Si": 2, "Ta": 22}, "structure": {"method": "A learned potential's quench, last relaxed in r²SCAN+rVV10 by our DFT code.", "cubic_cell_side_angstrom": 10.944, "positions_angstrom": {"La": [[3.34, 7.55, 3.8], [6.65, 4.11, 7.58], [0.17, 7.76, 9.44], [2.42, 3.66, 4.03], [5.14, 0.28, 2.85], [3.4, 2.12, 10.77]], "O": [[3.77, 1.42, 4.63], [7.26, 8.89, 5.66], [7.97, 3.29, 4.47], [4.54, 8.03, 5.78], [0.87, 4.56, 5.83], [8.36, 0.03, 0.68], [9.82, 7.82, 7.09], [9.71, 6.26, 2.54], [1.48, 7.52, 5.22], [6.59, 0.95, 10.1], [7.49, 1.79, 2.22], [5.68, 2.75, 0.8], [2.92, 3.07, 6.56], [2.13, 9.65, 9.82], [8.99, 5.38, 5.79], [7.9, 2.23, 7.46], [5.15, 6.39, 2.35], [9.07, 1.54, 9.81], [8.36, 9.9, 3.17], [9.99, 8.9, 1.54], [8.61, 7.07, 9.54], [5.24, 8.5, 8.66], [3.23, 6.48, 7.81], [1.6, 5.45, 2.46], [0.5, 10.32, 5.06], [7.37, 10.39, 7.96], [9.31, 3.67, 0.41], [9.93, 9.8, 9.46], [7.74, 6.7, 4.16], [1.03, 9.14, 7.61], [2.64, 8.53, 1.61], [5.51, 5.8, 9.04], [4.1, 4.75, 0.32], [1.02, 3.55, 0.51], [1.1, 1.76, 4.57], [10.8, 3.39, 8.73], [3.34, 5.36, 5.36], [5.31, 10.73, 6.49], [2.67, 10.81, 6.63], [3.41, 1.11, 8.58], [9.72, 8.15, 4.66], [7.25, 9.09, 10.26], [7.31, 3.64, 9.89], [10.42, 1.41, 1.1], [7.4, 7.74, 1.69], [10.21, 3.95, 3.07], [10.4, 5.89, 0.01], [6.88, 0.99, 4.6], [8.93, 0.23, 6.05], [5.57, 2.21, 6.79], [2.95, 4.2, 8.87], [7.34, 4.66, 2.36], [4.6, 3.8, 3.06], [0.64, 10.55, 2.46], [5.29, 8.94, 2.66], [10.05, 2.87, 6.14], [2.8, 1.43, 2.24], [0.34, 0.84, 7.45], [9.51, 1.2, 3.73], [3.2, 9.97, 3.84], [5.18, 7.83, 0.2], [0.67, 5.77, 7.9], [2.61, 7.14, 10.3], [7.02, 5.92, 0.02], [8.78, 4.96, 8.31], [4.16, 10.7, 0.53], [1.24, 1.21, 9.9], [7.04, 7.17, 7.46]], "Si": [[5.81, 7.75, 1.75], [7.99, 1.84, 3.75]], "Ta": [[8.34, 7.36, 5.98], [7.49, 2.13, 0.18], [2.41, 5.01, 6.97], [5.48, 4.52, 1.7], [3.85, 1.41, 6.51], [10.77, 2.34, 10.4], [7.16, 0.81, 6.61], [10.35, 4.45, 7.2], [8.29, 10.55, 9.68], [8.64, 4.95, 3.71], [8.62, 5.18, 10.25], [10.54, 1.13, 5.73], [6.7, 7.43, 9.57], [1.95, 0.34, 3.53], [1.8, 10.9, 8.34], [5.69, 8.86, 6.83], [8.86, 8.11, 2.81], [9.71, 10.87, 2.07], [0.09, 4.9, 1.6], [3.69, 5.78, 9.59], [0.29, 8.65, 5.91], [3.45, 8.99, 0.11]]}}, "density": {"method": "The volume that VASP's r²SCAN+rVV10 gave after the learned potential's quench.", "known_error": "It was 4% from the measured density (root mean square) in 45 oxide glasses and dense films.", "g_per_cm3": 7.55}, "thermal_conductivity": {"method": "Calculated by the harmonic theory of Allen and Feldman, in r²SCAN+rVV10 without spin, by our plane-wave PAW DFT code. That relaxed the cell's atoms again at its volume, to 0.003 eV/Å, and found its force constants by perturbation theory, at 500 eV and Γ. They were interpolated to 4×4×4 wavevectors, with the long-ranged forces of the Born charges. A mode's diffusivity sums its couplings to the others by the heat flux, and we gave that sum's delta function a Gaussian's standard deviation of 1.1 meV, which is four spacings of the lower half of the modes. The modes have Bose–Einstein statistics, and the structure is frozen at every temperature. Anharmonicity, the long free paths of sound waves, any electrons' heat and a film's interfaces are left out.", "known_error": "It usually reads low, and it failed its check on films. For about 55 bulk oxide glasses at room temperature, it gave a median 0.8 of the measured value, and 0.65 to 1.1 for eight in ten. About a quarter of those were measured as diffusivities, which we multiplied by our own heat capacities. For 19 oxide and nitride films the median was 0.8 too, but that range was 0.5 to 1.6, and it predicted the changes between one laboratory's films no better than assuming none. In–Zn and In–Ga–Zn oxides read 0.45 to 0.75, and no oxide of Hf or Zr could be checked. Other temperatures are nearly unchecked, and the cold values can be much lower still, as Si₃N₄'s was at 100 K.", "at_300_k_w_per_m_k": 0.708, "along_x_y_and_z_at_300_k_w_per_m_k": [0.649, 0.73, 0.745], "by_temperature_w_per_m_k": {"100 K": 0.376, "150 K": 0.502, "200 K": 0.593, "250 K": 0.66, "300 K": 0.708, "400 K": 0.77, "500 K": 0.806, "600 K": 0.827}}, "dielectric_response": {"method": "Perturbation theory in r²SCAN+rVV10 by our DFT code, on a shifted 2×2×2 mesh, with the ions' part from the harmonic modes at Γ. One soft mode can dominate that part in a cell.", "known_error": "These weren't themselves checked against measurements. In 356 oxide cells both constants were a median 2% above those of a method in VASP, whose static constant erred by about 25% against measured oxides. That one was 1.6 to 1.8 times too high for five of nine films with much La or Zr, and only 0.4 to 0.6 of the four highest measured constants, those of Nb₂O₅, SrTa₂O₆, LaLuO₃ and a bismuth borate.", "electronic_dielectric_constant": 4.29, "static_dielectric_constant": 20.6, "mean_born_charges_e": {"La": 4.57, "O": -2.4, "Si": 3.68, "Ta": 5.83}}, "run_times": ["r²SCAN+rVV10 relaxation, perturbation theory with a field and Allen–Feldman sums in our DFT code (98 atoms): 500 s on 16 vCPUs (AMD EPYC)."]}